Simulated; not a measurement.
{"formula": "AgZn2MnSe4", "space_group": "I-42m", "property": "electric field gradients and quadrupole couplings", "method": {"name": "r²SCAN", "program": "dft", "known_error": "In our tests on 74 crystals, none a known magnet or with a U, 83 quadrupole couplings lay typically 10% from the measured ones, but small ones can be far off, and in four salts with nearly degenerate d orbitals Fe's Mössbauer splittings were mostly 1.6 to 3 times too large."}, "notes": ["The gradients are for atoms at rest. Vzz is the tensor's principal value of largest size. A coupling is the size of eQVzz/h, for the isotope's tabulated quadrupole moment Q (Stone, IAEA, INDC(NDS)-0833, 2021).", "The gradients are those of the magnetic state, whose order, uneven filling of the orbitals or slight distortion can give a site a gradient or an asymmetry that the structure's symmetry forbids. Where it makes a site's atoms differ, the largest is given. An NQR line leaves out the hyperfine field of that order, which would split it.", "The remaining notes are on the crystal's structure and ground state.", "Without a U, r²SCAN can turn an insulating sulfide or selenide with moments into a metal, as r²SCAN did GaV₄S₈ in our tests, though most such metals had no gap in HSE06 either.", "r²SCAN can give a metal moments that are too large, or that the real one lacks, and can choose the wrong order."], "caution": "Some of these results are doubtful; see the notes after them.", "values": {"sites": {"Ag": {"Vzz_1e21_V_per_m2": -0.46, "asymmetry": 0.0}, "Zn": {"Vzz_1e21_V_per_m2": 0.2, "asymmetry": 0.0, "isotope": "67Zn", "quadrupole_coupling_size_MHz": 0.604, "highest_NQR_line_MHz": 0.181}, "Mn": {"Vzz_1e21_V_per_m2": -2.68, "asymmetry": 0.0, "Vzz_axis": "along c", "isotope": "55Mn", "quadrupole_coupling_size_MHz": 21.4, "highest_NQR_line_MHz": 6.41}, "Se": {"Vzz_1e21_V_per_m2": -2.24, "asymmetry": 0.36}}}, "structure": {"cell": {"a": 5.656, "c": 11.928}, "sites": [["Ag", "2a", 0, 0, 0], ["Zn", "4d", 0, 0.5, 0.25], ["Mn", "2b", 0, 0, 0.5], ["Se", "8i", 0.2391, 0.2391, 0.3685]], "relaxed_in": "r²SCAN", "starting_structure": "a calculated one from the Alexandria database"}, "ground_state": {"method": "r²SCAN", "program": "dft", "energy_above_hull_meV_per_atom": 58, "magnetic_order": "ferromagnetic"}, "notes_on_the_results": {"notes": ["By Löwdin's projections, Mn's d orbitals hold 5.36 electrons, and dxy + dx²−y² − (dxz + dyz)/2 − dz² is −0.02, with z along the axis of Vzz. These counts move charge from anions to cations, so they compare only between sites with like neighbours, and to about 0.03 electron. A positive imbalance makes Vzz more positive, but uneven p orbitals, which aren't counted, often outweigh it.", "At Ag, Zn and Se, a coarser mesh of k-points may change the gradient by up to a quarter, or by 0.04 × 10²¹ V/m² where it is small.", "The remaining notes are on the crystal's structure and ground state.", "The Mn ions lie on a symmetry axis and, by a rough count from the net moment, may have their d level partly filled. Uniform strains that split it led to no clearly lower state, but no run started from a Jahn–Teller distortion that alternates from ion to ion. So r²SCAN could have missed a gap that needs such a distortion, or an order of the orbitals or charges."]}, "run_times": {"this_property": ["r²SCAN single point with electric field gradients, 2 runs (8 atoms, spin-polarised): 55 s (972 k-points) and 80 s (2,025 k-points) on 16 vCPUs (AMD EPYC).", "r²SCAN single point (8 atoms, 600 k-points, spin-polarised): 47 s on 16 vCPUs (AMD EPYC).", "Together these used 49 vCPU-minutes."]}}